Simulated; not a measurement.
{"title": "On fluorinated α-Al₂O₃(0001), with 10.2 F per nm², one Al atom takes 3 acac in exchange for the surface's halide", "sort": "ligand exchange", "process": "A model of a step in thermal atomic layer etching. Materials and reagents are varied systematically, so this pair needn't be a known or workable etch.", "surface": "fluorinated α-Al₂O₃(0001), with 10.2 F per nm². The reacting atom is one of the top Al atoms, chosen for its bonds to F. As prepared it has 2 O and 2 F as neighbours, of which 1 F is terminal. But the starting surface here is a rebuilt form that a search found, 0.97 eV below the prepared one in r²SCAN+rVV10, in which the Al atom has moved 5.5 Å and has 3 F and 3 O as neighbours.", "notation": "Each energy is that of its equation's right side less the left, so it's negative where energy is released. What isn't in square brackets is a gas. acac is acetylacetonate.", "series": [{"series": "On fluorides and fluorinated surfaces, a metal atom takes 3 acac in exchange for the surface's halide", "what_changes": "the surface", "here": "fluorinated α-Al₂O₃(0001), with 10.2 F per nm²"}, {"series": "On surfaces of Al₂O₃ that end in a halide, a metal atom takes 3 acac in exchange for the surface's halide", "what_changes": "the face or the site", "here": "fluorinated α-Al₂O₃(0001), with 10.2 F per nm²"}, {"series": "On fluorinated α-Al₂O₃(0001), with 10.2 F per nm², one Al atom takes 3 of an anionic ligand in exchange for the surface's halide", "what_changes": "the ligand", "here": "acac"}, {"series": "On fluorinated α-Al₂O₃(0001), with 10.2 F per nm², one Al atom takes one acac after another", "what_changes": "their number", "here": 3}, {"series": "On fluorides and fluorinated surfaces, a metal atom takes as many acac as its valence", "what_changes": "the surface", "here": "fluorinated α-Al₂O₃(0001), with 10.2 F per nm²"}], "method": {"slab": "The slab was cut from the bulk crystal, with 4 Al–O₃–Al layers, of which the lowest is held. Some of the top layer's O were each exchanged for two F, at places that were sought with the learned potential PET-MAD and ranked in r²SCAN+rVV10. Its back has the same ending, which is held too. For this record DFT relaxed all but the 42 held atoms of the slab's 154 (Al₅₆O₇₀F₂₈), in a periodic cell of 12.58 by 12.58 Å at 120° (1.37 nm²) that is 30 Å high.", "dft": "Plane-wave PAW DFT in our DFT code, with a cutoff of 570 eV (around which the plane waves fade out), the Γ point alone, Gaussian smearing of 0.02 eV and a dipole correction. Each gas is one molecule in a box, at the same cutoff. Structures were converged on r²SCAN+rVV10's own forces, to 0.03 eV/Å unless a doubt says otherwise, by our optimiser, in which a learned potential only chooses the next point. Each energy is then a single point with a search for lower electronic states, magnetic ones included. The values in HSE06-D3(BJ), rev-vdW-DF2, RPBE and ωB97M-V are such single points on r²SCAN+rVV10's structures, and not those methods' own minima or saddles. RPBE has no dispersion term, so can put a state that dispersion binds, as it does a large adsorbed molecule, far too high.", "search": "Each changed surface was searched with the potential PET-MAD-S 1.6, learned from r²SCAN without spin, with D3(BJ) added, in 576 to 720 relaxations from random starts, short hot dynamics, ligands placed anew and hops of anions. Only forms in which every ligand is whole and bonded to the reacting atom, and no other metal atom has moved by over 1.6 Å, were counted. Those counts include a deeper search, from new starts and with more moves of anions, for the starting surface, the surface with 2 acac on its Al atom and 2 F fewer, the surface with 3 acac on its Al atom and 3 F fewer and the surface without its Al atom and 3 F. The prepared surface stays the start unless DFT puts another form over 0.1 eV lower. A further search began from a form of the state before that DFT had relaxed. The vacancy was also searched without the limit on moves, which found nothing over 0.1 eV below the given form. More starts were then made from these states' forms and their relatives' (with other ligands, or more or fewer, on this slab or a like one), and most were first relaxed and ranked with a second learned potential. Such a start led DFT to the given form of [the starting surface] and [the surface without its Al atom and 3 F]. This record's counts and times leave out that ranking, and the starts that weren't kept. Molecules' shapes and spins were searched with the learned potential OrbMol-v2. DFT relaxed the lowest one or few of each, and its own lowest is given. A lower form may exist."}, "known_errors": ["This sort missed our check against the temperatures at which chlorosilanes and TiCl₄ begin to etch fluoride powders, which tests only an order. Over 17 cases, the energy of an atom's whole removal from one flat face in r²SCAN+rVV10 put 28 of 38 like pairs (74%) in the measured order, where the mark was 75% and chance gives 50%. Those cases rest on seven slabs, and no other ligand or sort of surface was tested.", "A search with twice the effort and another seed led DFT to a form of one of the changed surfaces over 0.1 eV lower in 11 of 46 repeated cases (by up to 1.33 eV). Those repeats were made without any deeper search. On halides, slabs with 1.5 to 2.1 times the atoms changed 12 cases' energies by 0.076 eV on average (2.1% of their mean size), and by at most 0.22. VASP, on the same structures and where it found the same total moments, changed 26 cases' energies by 0.035 eV on average (1.3% of their mean size), and by at most 0.18. A finer k-mesh changed 24 cases' energies by 0.007 eV on average (0.2% of their mean size), and by at most 0.08.", "With two or more ligands on the atom, one search alone can miss a far lower form. ", "Molecules and crystals passed our check of the changes between like cases, against measured or tabulated enthalpies, which include the vibrations that these energies lack. r²SCAN+rVV10's mean errors, with their shares of the enthalpies' mean size, were 0.17 eV (5%) for 19 sublimations of halides, 0.10 eV (9%) for 13 gaseous dimers and adducts, 0.31 eV (33%) for 9 gas reactions that each exchange two to four F for Cl (half of it from InF₃ alone) and 0.33 eV (35%) for 4 reactions that form gaseous acetylacetonates. In the first two groups its values mostly lie above the enthalpies. On r²SCAN+rVV10's structures the four shares were 4, 8, 50 and 52% in HSE06-D3(BJ); 11, 10, 39 and 46% in rev-vdW-DF2; 43, 42, 41 and 53% in RPBE; 4, 5, 35 and 24% in ωB97M-V.", "Energies are electronic ones, extrapolated to no smearing, with no zero-point, thermal or entropy terms and no spin–orbit coupling. They hold for this slab and coverage, and the slab's size wasn't varied for this case.", "These are differences between minima. No barrier was calculated, nor any decomposition of the ligands, and each gas is the one written molecule, though some would condense or form larger ones."], "doubts": ["Some of these results are doubtful; see the notes after them."], "values": [{"quantity": "energy to take up the last ligand from its acid", "definition": "[the surface with 2 acac on its Al atom and 2 F fewer] + Hacac → [the surface with 3 acac on its Al atom and 3 F fewer] + HF", "eV": {"r²SCAN+rVV10": 0.17, "HSE06-D3(BJ)": 0.16, "rev-vdW-DF2": 0.29, "RPBE": 1.71, "ωB97M-V": -0.07}, "agreement": "The 4 methods with dispersion disagree on the sign, and span 0.36 eV, at least twice the size of r²SCAN+rVV10's value. RPBE, without dispersion, has the same sign as r²SCAN+rVV10."}, {"quantity": "energy for the atom to leave with its ligands", "definition": "[the surface with 3 acac on its Al atom and 3 F fewer] → [the surface without its Al atom and 3 F] + Al(acac)₃", "eV": {"r²SCAN+rVV10": 5.01, "HSE06-D3(BJ)": 5.09, "rev-vdW-DF2": 4.37, "RPBE": 0.85, "ωB97M-V": 5.22}, "agreement": "The 4 methods with dispersion agree on the sign, and span 0.85 eV, or 17% of r²SCAN+rVV10's value. RPBE, without dispersion, has the same sign as r²SCAN+rVV10."}, {"quantity": "energy for the atom to leave as its plain halide", "definition": "[the starting surface] → [the surface without its Al atom and 3 F] + AlF₃", "eV": {"r²SCAN+rVV10": 4.46, "HSE06-D3(BJ)": 4.29, "rev-vdW-DF2": 3.89, "RPBE": 2.86, "ωB97M-V": 4.3}, "agreement": "The 4 methods with dispersion agree on the sign, and span 0.57 eV, or 13% of r²SCAN+rVV10's value. RPBE, without dispersion, has the same sign as r²SCAN+rVV10."}, {"quantity": "energy of the whole removal from this site", "definition": "[the starting surface] + 3 Hacac → [the surface without its Al atom and 3 F] + Al(acac)₃ + 3 HF", "eV": {"r²SCAN+rVV10": 3.24, "HSE06-D3(BJ)": 3.12, "rev-vdW-DF2": 2.99, "RPBE": 2.65, "ωB97M-V": 2.96}, "agreement": "The 4 methods with dispersion agree on the sign, and span 0.28 eV, or 9% of r²SCAN+rVV10's value. RPBE, without dispersion, has the same sign as r²SCAN+rVV10."}, {"quantity": "energy to take up the last ligand from another reagent", "definition": "[the surface with 2 acac on its Al atom and 2 F fewer] + Sn(acac)₂ → [the surface with 3 acac on its Al atom and 3 F fewer] + SnF(acac)", "eV": {"r²SCAN+rVV10": -0.06, "HSE06-D3(BJ)": -0.07, "rev-vdW-DF2": 0.03, "RPBE": 1.15, "ωB97M-V": -0.21}, "agreement": "The 4 methods with dispersion lie on both sides of zero, and span 0.24 eV. RPBE, without dispersion, has the opposite sign to r²SCAN+rVV10."}, {"quantity": "energy of the whole removal from this site by that reagent", "definition": "[the starting surface] + 3 Sn(acac)₂ → [the surface without its Al atom and 3 F] + Al(acac)₃ + 3 SnF(acac)", "eV": {"r²SCAN+rVV10": 2.56, "HSE06-D3(BJ)": 2.43, "rev-vdW-DF2": 2.2, "RPBE": 0.95, "ωB97M-V": 2.52}, "agreement": "The 4 methods with dispersion agree on the sign, and span 0.36 eV, or 14% of r²SCAN+rVV10's value. RPBE, without dispersion, has the same sign as r²SCAN+rVV10."}], "notes": ["In the search for the surface with 3 acac on its Al atom and 3 F fewer, the learned potential met a form 0.51 eV below its own lowest, in which a ligand was no longer bonded to the reacting atom, and which DFT didn't calculate. That form was passed over, so the state may be metastable.", "With 3 acac, 1 of the surface's own F has gone to a new site, and that state's energy includes this, on which the methods can differ much."], "states": {"about": "All of these are r²SCAN+rVV10's, unless a key names another method. An atom's number is its place in the cell, and a bonded neighbour is any atom within about 1.3 times the sum of the covalent radii. A slab's gap and edges are those of the whole thin slab at its k-points, surface states and underside included, so they aren't the material's own. Where a molecule has no bound empty level, its LUMO is a state of its box. The dipole is the whole cell's, and is positive where its positive end is on top. Numbers differ from state to state. Positions are those of the reacting atom, its ligands and their bonded neighbours, or of the atoms around a vacancy, with the vacuum along +z.", "each": [{"state": "the starting surface", "formula": "Al₅₆O₇₀F₂₈", "other_starts_relaxed_by_dft_lie_higher_by_eV": [0.2, 0.27, 0.4, 0.97], "bonded_neighbours_Å": {"Al144": "F136 1.73, F149 1.85, F150 1.91, O127 1.89, O125 1.92, O121 1.93"}, "bonds_that_tie_it_to_the_surface_Å": {"Al144": [1.73, 1.85, 1.89, 1.91, 1.92, 1.93]}, "bader_charges_e": {"Al144": 2.62}, "gap_eV": {"r²SCAN+rVV10": 5.84, "HSE06-D3(BJ)": 6.89}, "band_edges_from_the_vacuum_eV": {"r²SCAN+rVV10": {"highest_filled": -8.89, "lowest_empty": -3.05}, "HSE06-D3(BJ)": {"highest_filled": -9.8, "lowest_empty": -2.9}}, "dipole_e_Å": 0.89, "positions_Å": "O121 10.51 3.51 14.92; O125 9.64 1.13 14.73; O127 12.09 1.51 14.76; F136 9.49 2.67 16.96; Al144 10.77 1.96 16.04; F149 10.54 0.27 16.77; F150 12.40 2.51 16.88"}, {"state": "the surface with 2 acac on its Al atom and 2 F fewer", "formula": "Al₅₆C₁₀H₁₄O₇₄F₂₆", "other_starts_relaxed_by_dft_lie_higher_by_eV": [0.01, 0.03, 0.14, 1.76, 1.86, 1.86, 1.87], "bonded_neighbours_Å": {"Al144": "F151 1.76, O127 1.85, O121 1.90, O159 1.90, O125 1.91, O173 1.93"}, "bonds_that_tie_it_to_the_surface_Å": {"Al144": [1.76, 1.85, 1.9, 1.91]}, "ligands'_bonds_to_metal_atoms_Å": ["acac: O153–Al143 1.86, O159–Al143 2.06, O159–Al144 1.90", "acac: O167–Al145 1.82, O173–Al144 1.93, O173–Al145 2.02"], "rise_from_its_starting_place_Å": -0.01, "bader_charges_e": {"Al144": 2.61, "O153": -1.34, "O159": -1.42, "O167": -1.34, "O173": -1.43, "sum over the ligands": -1.71}, "gap_eV": {"r²SCAN+rVV10": 3.51, "HSE06-D3(BJ)": 4.48}, "dipole_e_Å": 2.75}, {"state": "the surface with 3 acac on its Al atom and 3 F fewer", "formula": "Al₅₆C₁₅H₂₁O₇₆F₂₅", "other_starts_relaxed_by_dft_lie_higher_by_eV": [0.28, 0.28, 0.29, 0.29, 2.31, 2.39, 2.39], "bonded_neighbours_Å": {"Al143": "O127 1.86, O152 1.87, O121 1.89, O172 1.91, O125 1.91, O180 1.94"}, "bonds_that_tie_it_to_the_surface_Å": {"Al143": [1.86, 1.89, 1.91]}, "ligands'_bonds_to_metal_atoms_Å": ["acac: O152–Al142 2.15, O152–Al143 1.87, O158–Al142 1.85", "acac: O166–Al144 1.88, O172–Al143 1.91, O172–Al144 2.10", "acac: O180–Al140 1.94, O180–Al143 1.94, O186–Al140 1.84"], "rise_from_its_starting_place_Å": 0.03, "bader_charges_e": {"Al143": 2.61, "O152": -1.41, "O158": -1.34, "O166": -1.31, "O172": -1.41, "O180": -1.44, "O186": -1.33, "sum over the ligands": -2.6}, "gap_eV": {"r²SCAN+rVV10": 2.97, "HSE06-D3(BJ)": 4.1}, "band_edges_from_the_vacuum_eV": {"r²SCAN+rVV10": {"highest_filled": -5.62, "lowest_empty": -2.65}, "HSE06-D3(BJ)": {"highest_filled": -6.37, "lowest_empty": -2.27}}, "dipole_e_Å": 3.34, "positions_Å": "O121 10.46 3.55 14.92; O125 9.65 1.09 14.89; O127 12.15 1.55 14.92; Al140 8.84 4.09 15.57; Al142 9.88 -0.68 15.50; Al143 10.79 2.07 16.07; Al144 13.73 1.94 15.99; O152 10.73 0.50 17.08; C153 11.02 0.15 18.31; C154 11.65 1.16 19.22; C155 10.66 -1.07 18.82; C156 9.83 -1.97 18.13; C157 9.22 -3.14 18.81; O158 9.51 -1.81 16.92; H159 11.70 0.77 20.23; H160 11.06 2.08 19.22; H161 12.65 1.38 18.85; H162 10.90 -1.28 19.85; H163 8.14 -3.11 18.65; H164 9.45 -3.17 19.88; H165 9.57 -4.05 18.32; O166 14.89 2.86 17.13; C167 14.76 3.66 18.09; C168 15.93 3.82 19.01; C169 13.55 4.33 18.36; C170 12.34 4.01 17.79; C171 11.15 4.82 18.14; O172 12.20 3.00 16.96; H173 15.92 4.78 19.52; H174 16.86 3.70 18.44; H175 15.87 3.03 19.76; H176 13.56 5.15 19.07; H177 10.35 4.20 18.54; H178 10.77 5.32 17.24; H179 11.40 5.60 18.85; O180 9.22 2.79 16.96; C181 8.21 2.51 17.77; C182 7.85 1.09 18.02; C183 7.49 3.53 18.34; C184 7.68 4.89 17.99; C185 7.10 6.00 18.78; O186 8.33 5.20 16.94; H187 7.62 0.63 17.05; H188 6.96 1.03 18.64; H189 8.65 0.52 18.48; H190 6.73 3.29 19.07; H191 6.05 6.07 18.50; H192 7.58 6.94 18.52; H193 7.15 5.78 19.85"}, {"state": "Hacac", "formula": "C₅H₈O₂", "bonded_neighbours_Å": {"H1": "O8 1.03"}, "bader_charges_e": {"H1": 0.65, "O8": -1.2}}, {"state": "HF", "formula": "HF", "bonded_neighbours_Å": {"H1": "F2 0.92"}, "bader_charges_e": {"H1": 0.72, "F2": -0.72}}, {"state": "the surface without its Al atom and 3 F", "formula": "Al₅₅O₇₀F₂₅", "other_starts_relaxed_by_dft_lie_higher_by_eV": [0.55, 0.56, 0.66, 0.76, 0.76, 0.93], "bonded_neighbours_Å": {"O125": "Al143 1.69, Al119 1.81, Al106 1.92", "O127": "Al144 1.74, Al113 1.78, Al106 1.87", "O121": "Al141 1.74, Al117 1.78, Al106 1.86", "Al141": "F147 1.64, F134 1.88, O133 1.74, O121 1.74", "Al143": "O125 1.69, O120 1.70, O129 1.71", "F148": "Al144 1.64", "Al119": "O133 1.77, O125 1.81, O88 1.90, O101 1.94, O98 2.00, F136 1.81", "F136": "Al119 1.81, Al110 1.83"}, "gap_eV": {"r²SCAN+rVV10": 5.66, "HSE06-D3(BJ)": 6.65}, "dipole_e_Å": 0.97, "positions_Å": "Al119 8.04 1.61 13.92; O121 10.47 3.60 14.77; O125 9.54 1.13 14.81; O127 12.18 1.55 14.78; F136 6.96 0.37 14.67; Al141 8.96 3.99 15.53; Al143 9.84 -0.53 15.00; F148 13.44 2.67 17.14"}, {"state": "Al(acac)₃", "formula": "AlC₁₅H₂₁O₆", "bonded_neighbours_Å": {"Al1": "O8 1.88, O2 1.88, O36 1.88, O16 1.88, O30 1.88, O22 1.88"}, "bader_charges_e": {"Al1": 2.62, "O2": -1.32, "O8": -1.32, "O16": -1.32, "O22": -1.32, "O30": -1.32, "O36": -1.32}, "homo_lumo_gap_eV": {"r²SCAN+rVV10": 3.59, "HSE06-D3(BJ)": 4.42}, "positions_Å": "Al1 10.84 9.76 11.18; O2 11.13 9.95 13.03; C3 12.07 9.47 13.73; C4 12.01 9.80 15.20; C5 13.12 8.70 13.23; C6 13.22 8.37 11.87; C7 14.37 7.53 11.39; O8 12.39 8.73 10.98; H9 12.02 10.88 15.32; H10 12.83 9.36 15.76; H11 11.06 9.44 15.60; H12 13.87 8.33 13.91; H13 13.98 6.63 10.92; H14 15.05 7.25 12.19; H15 14.91 8.08 10.62; O16 9.86 8.18 11.48; C17 8.62 8.04 11.68; C18 8.15 6.63 11.88; C19 7.70 9.10 11.73; C20 8.09 10.43 11.56; C21 7.06 11.53 11.63; O22 9.28 10.81 11.35; H23 8.40 6.05 10.99; H24 7.08 6.57 12.06; H25 8.69 6.19 12.71; H26 6.66 8.88 11.91; H27 7.09 12.09 10.70; H28 7.34 12.22 12.43; H29 6.06 11.15 11.80; O30 10.51 9.58 9.33; C31 10.87 10.33 8.38; C32 10.44 9.91 7.01; C33 11.63 11.50 8.55; C34 12.07 11.94 9.80; C35 12.88 13.19 9.92; O36 11.83 11.34 10.89; H37 9.35 9.84 6.99; H38 10.82 8.91 6.81; H39 10.77 10.59 6.24; H40 11.89 12.08 7.67; H41 12.35 13.90 10.56; H42 13.08 13.66 8.95; H43 13.83 12.96 10.41"}, {"state": "AlF₃", "formula": "AlF₃", "bonded_neighbours_Å": {"Al1": "F4 1.63, F3 1.63, F2 1.63"}, "bader_charges_e": {"Al1": 2.6, "F4": -0.87}}, {"state": "Sn(acac)₂", "formula": "SnC₁₀H₁₄O₄", "bonded_neighbours_Å": {"Sn1": "O8 2.15, O22 2.15, O2 2.26, O16 2.26"}, "bader_charges_e": {"Sn1": 1.45, "O22": -1.25}}, {"state": "SnF(acac)", "formula": "SnC₅H₇O₂F", "bonded_neighbours_Å": {"Sn1": "F2 1.96, O9 2.13, O3 2.13"}, "bader_charges_e": {"Sn1": 1.44, "F2": -0.76, "O9": -1.25}}]}, "notes_on_the_results": {"doubts": ["In the surface with 2 acac on its Al atom and 2 F fewer the ligands come within 2.8 Å of their periodic images, so its energy is that of a crowded layer.", "In the surface with 3 acac on its Al atom and 3 F fewer the ligands come within 2.4 Å of their periodic images, so its energy is that of a crowded layer."]}, "run_times": ["r²SCAN+rVV10 relaxation in our DFT code, with the learned potential PET-MAD choosing the steps, 46 runs (150 to 193 atoms): 61 to 509 s each on 16 vCPUs (AMD EPYC, AMD EPYC 9755, Intel Xeon, Intel Xeon 6975P-C).", "r²SCAN+rVV10 single point in our DFT code, with a search for lower electronic states, 45 runs (150 to 193 atoms): 54 to 291 s each on 16 vCPUs (AMD EPYC, AMD EPYC 9755, Intel Xeon, Intel Xeon 6975P-C).", "search for low forms with the learned potential PET-MAD and D3(BJ), 15 runs (150 to 193 atoms): 1,335 to 8,334 s each on 16 vCPUs (AMD EPYC, Intel Xeon).", "search for low forms with the learned potential PET-MAD and D3(BJ), 2 runs (154 atoms): 2,964 to 3,187 s each on 32 vCPUs (AMD EPYC, Intel Xeon).", "rev-vdW-DF2 single point in our DFT code, with a search for lower electronic states, 5 runs (150 to 193 atoms): 95 to 138 s each on 16 vCPUs (AMD EPYC 9755, Intel Xeon).", "RPBE single point in our DFT code, with a search for lower electronic states, 5 runs (150 to 193 atoms): 62 to 94 s each on 16 vCPUs (AMD EPYC 9755, Intel Xeon).", "HSE06-D3(BJ) single point in our DFT code, with a search for lower electronic states, 3 runs (150 to 154 atoms): 13 to 21 s each on one H100.", "ωB97M-V single point in our DFT code, with a search for lower electronic states, 3 runs (150 to 154 atoms): 32 to 36 s each on one H100.", "HSE06-D3(BJ) single point in our DFT code, with a search for lower electronic states, 2 runs (180 to 193 atoms): 314 to 760 s each on 16 vCPUs (AMD EPYC, AMD EPYC 9755).", "ωB97M-V single point in our DFT code, with a search for lower electronic states, 2 runs (180 to 193 atoms): 3,456 to 3,737 s each on 16 vCPUs (Intel Xeon).", "search for a molecule's low forms with the learned potential OrbMol-v2, 6 runs (2 to 43 atoms): 16 to 1,112 s each on 8 vCPUs (AMD EPYC).", "r²SCAN+rVV10 relaxation of a molecule in our DFT code, with the learned potential OrbMol-v2 choosing the steps, 6 runs (2 to 43 atoms): 12 to 823 s each on 16 vCPUs (AMD EPYC).", "r²SCAN+rVV10 single point of a molecule in our DFT code, with a search for lower electronic states, 4 runs (2 to 16 atoms): 29 to 53 s each on 8 vCPUs (AMD EPYC).", "rev-vdW-DF2 single point of a molecule in our DFT code, with a search for lower electronic states, 4 runs (2 to 16 atoms): 18 to 34 s each on 8 vCPUs (AMD EPYC).", "RPBE single point of a molecule in our DFT code, with a search for lower electronic states, 4 runs (2 to 16 atoms): 9 to 20 s each on 8 vCPUs (AMD EPYC).", "HSE06-D3(BJ) single point of a molecule in our DFT code, with a search for lower electronic states, 3 runs (15 to 29 atoms): 13 to 19 s each on one H200.", "ωB97M-V single point of a molecule in our DFT code, with a search for lower electronic states, 4 runs (15 to 43 atoms): 21 to 31 s each on one H200.", "HSE06-D3(BJ) single point of a molecule in our DFT code, with a search for lower electronic states, 2 runs (2 to 4 atoms): 19 to 20 s each on 8 vCPUs (AMD EPYC).", "ωB97M-V single point of a molecule in our DFT code, with a search for lower electronic states, 2 runs (2 to 4 atoms): 63 to 66 s each on 8 vCPUs (AMD EPYC).", "r²SCAN+rVV10 single point of a molecule in our DFT code, with a search for lower electronic states, 2 runs (29 to 43 atoms): 47 to 74 s each on 16 vCPUs (AMD EPYC).", "rev-vdW-DF2 single point of a molecule in our DFT code, with a search for lower electronic states, 2 runs (29 to 43 atoms): 32 to 47 s each on 16 vCPUs (AMD EPYC).", "RPBE single point of a molecule in our DFT code, with a search for lower electronic states, 2 runs (29 to 43 atoms): 17 to 28 s each on 16 vCPUs (AMD EPYC).", "HSE06-D3(BJ) single point of a molecule in our DFT code, with a search for lower electronic states (43 atoms): 22 s on one H100."]}